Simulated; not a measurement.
{"formula": "BiSnSbO6", "space_group": "P-31c", "property": "band gap", "method": {"name": "HSE06, without phonons or spin–orbit coupling, but for the values that name the coupling", "program": "dft", "known_error": "In our tests on 56 compounds of Tl, Pb or Bi, HSE06 without spin–orbit coupling missed the measured gap by 0.5 eV on average, and was usually too wide."}, "notes": ["HSE06's band edges were sought on its k-mesh, at points where the ground state's bands lie at or near their edges, and where its own levels pointed to a narrower gap. So a place that symmetry doesn't fix is usually taken from those bands, and is only rough.", "The change that spin–orbit coupling makes to the gap is from HSE06 made self-consistent with it.", "In our tests on 16 gaps under 4 eV, HSE06 with the coupling was 0.2 eV narrower than measured on average, and it can be 1 eV narrower in an ionic crystal.", "Coordinates of k are in the reciprocal axes of the conventional cell."], "structure": {"cell": {"a": 5.359, "c": 9.925}, "sites": [["Bi", "2b", 0, 0, 0], ["Sn", "2c", "1/3", "2/3", 0.25], ["Sb", "2d", "2/3", "1/3", 0.25], ["O", "12i", 0.0104, 0.3699, 0.6395]], "relaxed_in": "r²SCAN", "starting_structure": "a calculated one from the Alexandria database"}, "values": {"band_gap_eV": 3.44, "gap_type": "indirect", "valence_top_at": "near k = (0.33, 0.33, 0.33)", "conduction_bottom_at": "Γ", "least_direct_gap_eV": 3.86, "least_direct_gap_at": "Γ", "band_gap_with_spin_orbit_eV": 3.02, "least_direct_gap_with_spin_orbit_eV": 3.41}, "measured": ["Measured on BiSnSbO6 (cubic pyrochlore, Fd-3m): band gap 2.83 eV (powder, UV-vis diffuse reflectance)."], "ground_state": {"method": "r²SCAN", "program": "dft", "energy_above_hull_meV_per_atom": 29, "band_gap_eV": 2.77, "band_gap_with_spin_orbit_eV": 2.39, "magnetic_order": "none"}, "run_times": {"this_property": ["HSE06 single point with band energies, 2 runs (18 atoms, bands at 1 k-point): 19 s (18 k-points) and 30 s (48 k-points) on 16 vCPUs (AMD EPYC).", "HSE06+SOC single point with band energies (18 atoms, 18 k-points, bands at 1 k-point): 2.0 min on 16 vCPUs (AMD EPYC).", "Together these used 45 vCPU-minutes."]}}